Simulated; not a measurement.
{"formula": "YCu2In", "space_group": "P6_3/mmc", "property": "Bader charges", "method": {"name": "r²SCAN, with Bader's analysis of the density", "program": "our DFT code", "known_error": "In our tests on over 100 crystals, our DFT code's and VASP's mean charges of an element differed by 0.01 e in the median, and by about 0.3 e at most, in perchlorates, where our DFT code's match a calculation with all the electrons."}, "notes": ["A Bader charge is not an oxidation state: in a salt it's usually smaller, and in an alloy it also counts how the atoms share the space.", "Our own script averages the atoms' charges, and gives any maximum of the density on a bond between two like atoms of a non-metal or metalloid to those atoms.", "Electrons between the atoms, as in an electride, count as an atom's unless the density has a maximum there."], "values": {"mean_charges_e": {"Y": 1.65, "Cu": -0.71, "In": -0.22}, "mean_basin_volumes_Å3": {"Y": 15.5, "Cu": 17.8, "In": 23.1}}, "structure": {"cell": {"a": 4.513, "c": 8.415}, "sites": [["Y", "2c", "1/3", "2/3", 0.25], ["Cu", "4f", "1/3", "2/3", 0.5932], ["In", "2a", 0, 0, 0]], "relaxed_in": "r²SCAN", "starting_structure": "a calculated one from the Alexandria database"}, "ground_state": {"method": "r²SCAN", "program": "our DFT code", "energy_above_hull_meV_per_atom": 40, "magnetic_order": "none"}, "run_times": {"this_property": ["Our DFT code, r²SCAN single point with Bader charges (8 atoms, 726 k-points): 28 s on 4 vCPUs (Intel Xeon)."]}}